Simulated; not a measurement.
{"formula": "Ta5Zn", "space_group": "P4/mmm", "property": "relaxed structure and formation energy", "method": {"name": "r²SCAN", "program": "dft", "known_error": "On alloys and other crystals with few anions or none in our tests, it missed measured formation enthalpies by 0.05 eV per atom and volumes by 1.5% on average. Its competing phases and elements may have used any of our builds. Put on one zero, their energies agreed within 0.13 meV per atom in nine of ten, but about one magnetic run in fifty ended in another state."}, "notes": ["A learned potential took the relaxation's first steps, and DFT finished it. No distortion of lower symmetry was looked for, except any that an order of spins or orbitals brings, so the crystal may be unstable against one.", "The values with spin–orbit coupling rest on a further run, with no atom moved. All the others leave it out.", "The hull is built from a list of measured and predicted phases of these elements, in the same method. Most of those were relaxed by a learned potential and then loosely by DFT, which in a few left the potential's cell as it was.", "In our tests the cohesive energies of 22 transition metals missed by 0.4 eV per atom on average, and a compound carries its elements' errors in proportion.", "The states at the Fermi level are averaged over about 0.1 eV.", "A label such as Ta1 counts that element's sites, in the structure's order.", "The formation energy is relative to bcc Ta and hcp Zn.", "Our list of phases has no other structure of this formula, so none was compared."], "structure": {"cell": {"a": 3.336, "c": 9.323}, "sites": [["Ta", "1a", 0, 0, 0], ["Ta", "2g", 0, 0, 0.3427], ["Ta", "2h", 0.5, 0.5, 0.1745], ["Zn", "1d", 0.5, 0.5, 0.5]], "relaxed_in": "r²SCAN", "before_relaxation": {"source": "a calculated one from the Alexandria database", "space_group": "P4/mmm", "cell": {"a": 3.355, "c": 9.382}, "sites": [["Ta", "1a", 0, 0, 0], ["Ta", "2g", 0, 0, 0.3428], ["Ta", "2h", 0.5, 0.5, 0.1745], ["Zn", "1d", 0.5, 0.5, 0.5]]}}, "values": {"formation_energy_eV_per_atom": -0.001, "energy_above_hull_meV_per_atom": 54, "cohesive_energy_eV_per_atom": 6.88, "band_gap_eV": 0.0, "states_at_fermi_level_per_eV_per_atom": 0.88, "unenhanced_sommerfeld_coefficient_mJ_per_K2_per_mol_of_atoms": 2.07, "density_g_per_cm3": 15.52, "volume_Å3_per_atom": 17.3, "magnetic_order": "none", "formation_energy_with_spin_orbit_eV_per_atom": -0.002, "band_gap_with_spin_orbit_eV": 0.0, "states_at_fermi_level_with_spin_orbit_per_eV_per_atom": 0.91, "dimensions_of_bonding": 3, "is_polar": false, "nearest_neighbours_Å": {"Ta–Zn": 2.78, "Ta–Ta": 2.83}, "neighbours": {"Ta1": "14 Ta (8 at 2.87, 2 at 3.20 and 4 at 3.34 Å)", "Ta2": "4 Zn at 2.78 Å and 10 Ta at 2.83 to 3.34 Å", "Ta3": "13 Ta (8 at 2.83 to 2.87 and 5 at 3.25 to 3.34 Å) and 1 Zn at 3.03 Å", "Zn": "10 Ta (8 at 2.78 and 2 at 3.03 Å)"}, "shortest_distances_of_other_pairs_Å": {"Zn–Zn": 3.34}, "lowest_mixture_of_other_formulas": [{"formula": "Ta", "space_group": "P-42_1m", "share_of_atoms": 0.611, "formation_energy_eV_per_atom": -0.01, "lies_below_the_elements_reference": true, "structure_is_from": "the Materials Project"}, {"formula": "Ta4Zn3", "space_group": "P6/mmm", "share_of_atoms": 0.389, "formation_energy_eV_per_atom": -0.128, "structure_is_from": "Alexandria"}], "energy_above_that_mixture_meV_per_atom": 54}, "notes_on_the_results": {"notes": ["The relaxed crystal is itself among the listed phases, one from Alexandria.", "No lower state came from starting with parallel or opposed spins."]}, "run_times": {"relaxation_and_ground_state": ["The learned potential PET-MAD, first guess at the structure, which DFT may not use (6 atoms): 15 s on 4 vCPUs (Intel Xeon).", "r²SCAN single point, 13 runs: from 10 s (6 atoms, 100 k-points, spin-polarised) to 40 s (12 atoms, 200 k-points, spin-polarised, light settings) on 4 vCPUs (Intel Xeon), summing to 4.1 min.", "r²SCAN relaxation (6 atoms, 384 k-points, 5 steps): 21 s on 4 vCPUs (Intel Xeon).", "r²SCAN relaxation (6 atoms, 864 k-points, 5 steps): 4 s on 16 vCPUs (AMD EPYC).", "r²SCAN single point with band energies (6 atoms, 432 k-points, bands at 205 k-points): 30 s on 4 vCPUs (Intel Xeon).", "r²SCAN single point with density of states (6 atoms, 216 k-points, 1,728-point k-mesh for the density of states): 13 s on 4 vCPUs (Intel Xeon).", "r²SCAN+SOC single point with density of states (6 atoms, 216 k-points, 1,728-point k-mesh for the density of states): 8 s on 16 vCPUs (AMD EPYC).", "Together these used 25 vCPU-minutes."]}}